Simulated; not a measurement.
{"series": "The ions of Ru(EtCp)Et(CO)ₙ, in the gas", "what_changes": "the number of CO ligands, n", "about": "These values are gathered from the members' own records, and the series may have further members that aren't given here. A pair of members is compared in the methods that have both. The methods disagree on it if two put it in opposite orders, each by more than any stated margin, and it's otherwise too close to tell if one is within that margin. Signs are counted likewise. A percentage is null where the mean size is within the margin. Agreement between methods doesn't show that they're right.", "quantities": [{"quantity": "the vertical ionisation energy, in eV", "methods_and_checks": ["Single points in PySCF, in a triple-zeta basis with diffuse functions (quadruple zeta for CCSD(T)), on ωB97X-D3(BJ) structures, with a shared spin–orbit shift and, unless the value is vertical, zero-point energy. A member may never have been made. The check that follows covers only the members that are marked as within it. On 24 measured vertical ionisation energies of transition metals' compounds (d⁰ and d¹⁰ halides and oxides, metallocenes and two carbonyls), ωB97M-V is off by a mean of 0.22 eV (2.3%), which passes the limit of 5% that was set beforehand, as do its trends."], "members": [{"member": "Ru(EtCp)Et", "note": "Ru(EtCp)Et has 1 further Ru–C contact at a bonding distance (2.30 Å) and 1 further Ru–H contact at a bonding distance (1.82 Å).", "ωB97M-V": 6.72, "PBE0-D3(BJ)": 6.62, "r²SCAN-D4": 6.57, "B2GP-PLYP-D3(BJ)": 6.78}, {"member": "Ru(EtCp)Et(CO)", "note": "Ru(EtCp)Et(CO) has 1 further Ru–C contact at a bonding distance (2.25 Å) and 1 further Ru–H contact at a bonding distance (1.74 Å).", "ωB97M-V": 7.41, "PBE0-D3(BJ)": 7.33, "r²SCAN-D4": 7.3, "B2GP-PLYP-D3(BJ)": 7.56}, {"member": "Ru(EtCp)Et(CO)2", "note": "In B2GP-PLYP-D3(BJ), Ru(EtCp)Et(CO)2⁺ at the neutral's structure slid away from the electronic state that it started in.", "ωB97M-V": 7.99, "PBE0-D3(BJ)": 7.89, "r²SCAN-D4": 7.81, "B2GP-PLYP-D3(BJ)": 8.23}], "agreement": {"margin": 0.05, "all methods": {"on_each_member's_sign": {"agree": 3, "disagree": 0}, "on_each_pair's_order": {"agree": 3, "disagree": 0}}, "PBE0-D3(BJ) against ωB97M-V": {"on_each_member's_sign": {"agree": 3, "disagree": 0}, "on_each_pair's_order": {"agree": 3, "disagree": 0}, "mean_difference": -0.0933, "mean_absolute_difference_as_percent_of_the_mean_size": 1.3, "mean_absolute_difference_in_changes_between_members_as_percent_of_their_mean_size": 1.6}, "r²SCAN-D4 against ωB97M-V": {"on_each_member's_sign": {"agree": 3, "disagree": 0}, "on_each_pair's_order": {"agree": 3, "disagree": 0}, "mean_difference": -0.147, "mean_absolute_difference_as_percent_of_the_mean_size": 2.0, "mean_absolute_difference_in_changes_between_members_as_percent_of_their_mean_size": 5.5}, "B2GP-PLYP-D3(BJ) against ωB97M-V": {"on_each_member's_sign": {"agree": 3, "disagree": 0}, "on_each_pair's_order": {"agree": 3, "disagree": 0}, "mean_difference": 0.15, "mean_absolute_difference_as_percent_of_the_mean_size": 2.0, "mean_absolute_difference_in_changes_between_members_as_percent_of_their_mean_size": 14.2}}}, {"quantity": "the adiabatic ionisation energy, in eV", "methods_and_checks": ["Single points in PySCF, in a triple-zeta basis with diffuse functions (quadruple zeta for CCSD(T)), on ωB97X-D3(BJ) structures, with a shared spin–orbit shift and, unless the value is vertical, zero-point energy. A member may never have been made. Each ion has the lowest form that any start reached. Other isomers weren't searched for, and may lie lower. The check that follows covers only the members that are marked as within it. On 23 measured adiabatic ionisation energies of transition metals' compounds (small oxides, carbonyls, Cp compounds and three monofluorides), ωB97M-V is off by a mean of 0.22 eV (2.9%), which passes the limit of 5% that was set beforehand, as do its trends."], "members": [{"member": "Ru(EtCp)Et", "note": "Ru(EtCp)Et has 1 further Ru–C contact at a bonding distance (2.30 Å) and 1 further Ru–H contact at a bonding distance (1.82 Å).", "ωB97M-V": 6.39, "PBE0-D3(BJ)": 6.3, "r²SCAN-D4": 6.26, "B2GP-PLYP-D3(BJ)": 6.41}, {"member": "Ru(EtCp)Et(CO)", "note": "Ru(EtCp)Et(CO) has 1 further Ru–C contact at a bonding distance (2.25 Å) and 1 further Ru–H contact at a bonding distance (1.74 Å).", "ωB97M-V": 6.9, "PBE0-D3(BJ)": 6.88, "r²SCAN-D4": 6.88, "B2GP-PLYP-D3(BJ)": 7.03}, {"member": "Ru(EtCp)Et(CO)2", "ωB97M-V": 7.45, "PBE0-D3(BJ)": 7.44, "r²SCAN-D4": 7.45, "B2GP-PLYP-D3(BJ)": 7.62}], "agreement": {"margin": 0.05, "all methods": {"on_each_member's_sign": {"agree": 3, "disagree": 0}, "on_each_pair's_order": {"agree": 3, "disagree": 0}}, "PBE0-D3(BJ) against ωB97M-V": {"on_each_member's_sign": {"agree": 3, "disagree": 0}, "on_each_pair's_order": {"agree": 3, "disagree": 0}, "mean_difference": -0.04, "mean_absolute_difference_as_percent_of_the_mean_size": 0.6, "mean_absolute_difference_in_changes_between_members_as_percent_of_their_mean_size": 7.5}, "r²SCAN-D4 against ωB97M-V": {"on_each_member's_sign": {"agree": 3, "disagree": 0}, "on_each_pair's_order": {"agree": 3, "disagree": 0}, "mean_difference": -0.05, "mean_absolute_difference_as_percent_of_the_mean_size": 0.7, "mean_absolute_difference_in_changes_between_members_as_percent_of_their_mean_size": 12.3}, "B2GP-PLYP-D3(BJ) against ωB97M-V": {"on_each_member's_sign": {"agree": 3, "disagree": 0}, "on_each_pair's_order": {"agree": 3, "disagree": 0}, "mean_difference": 0.107, "mean_absolute_difference_as_percent_of_the_mean_size": 1.5, "mean_absolute_difference_in_changes_between_members_as_percent_of_their_mean_size": 14.2}}}, {"quantity": "the adiabatic electron affinity, in eV", "methods_and_checks": ["Single points in PySCF, in a triple-zeta basis with diffuse functions (quadruple zeta for CCSD(T)), on ωB97X-D3(BJ) structures, with a shared spin–orbit shift and, unless the value is vertical, zero-point energy. A member may never have been made. Each ion has the lowest form that any start reached. Other isomers weren't searched for, and may lie lower. The check that follows covers only the members that are marked as within it. On 36 measured adiabatic electron affinities of transition metals' compounds (mostly oxides and carbonyls, with only two halides), ωB97M-V is off by a mean of 0.20 eV (9.8%), which passes the limit of 12% that was set beforehand, as do its trends."], "members": [{"member": "Ru(EtCp)Et", "note": "Ru(EtCp)Et has 1 further Ru–C contact at a bonding distance (2.30 Å) and 1 further Ru–H contact at a bonding distance (1.82 Å).", "ωB97M-V": 0.42, "PBE0-D3(BJ)": 0.4, "r²SCAN-D4": 0.49, "B2GP-PLYP-D3(BJ)": 0.44}, {"member": "Ru(EtCp)Et(CO)", "note": "Ru(EtCp)Et(CO) has 1 further Ru–C contact at a bonding distance (2.25 Å) and 1 further Ru–H contact at a bonding distance (1.74 Å). Ru(EtCp)Et(CO)⁻ has 1 stretched or broken Ru–C bond (3.11 Å) and 1 stretched or broken Ru–H bond (3.25 Å). So this value isn't comparable with an intact ion's.", "ωB97M-V": 0.67, "PBE0-D3(BJ)": 0.66, "r²SCAN-D4": 0.77, "B2GP-PLYP-D3(BJ)": 0.66}, {"member": "Ru(EtCp)Et(CO)2", "ωB97M-V": 0.11, "PBE0-D3(BJ)": 0.21, "r²SCAN-D4": 0.39, "B2GP-PLYP-D3(BJ)": 0.11}], "agreement": {"margin": 0.05, "all methods": {"on_each_member's_sign": {"agree": 3, "disagree": 0}, "on_each_pair's_order": {"agree": 3, "disagree": 0}}, "PBE0-D3(BJ) against ωB97M-V": {"on_each_member's_sign": {"agree": 3, "disagree": 0}, "on_each_pair's_order": {"agree": 3, "disagree": 0}, "mean_difference": 0.0233, "mean_absolute_difference_as_percent_of_the_mean_size": 10.8, "mean_absolute_difference_in_changes_between_members_as_percent_of_their_mean_size": 21.4}, "r²SCAN-D4 against ωB97M-V": {"on_each_member's_sign": {"agree": 3, "disagree": 0}, "on_each_pair's_order": {"agree": 3, "disagree": 0}, "mean_difference": 0.15, "mean_absolute_difference_as_percent_of_the_mean_size": 37.5, "mean_absolute_difference_in_changes_between_members_as_percent_of_their_mean_size": 37.5}, "B2GP-PLYP-D3(BJ) against ωB97M-V": {"on_each_member's_sign": {"agree": 3, "disagree": 0}, "on_each_pair's_order": {"agree": 3, "disagree": 0}, "mean_difference": 0.00333, "mean_absolute_difference_as_percent_of_the_mean_size": 2.5, "mean_absolute_difference_in_changes_between_members_as_percent_of_their_mean_size": 5.4}}}, {"quantity": "the peak of the total cross section for ionisation by electrons, in Å²", "methods_and_checks": ["The binary-encounter-Bethe (BEB) model, on PySCF's Hartree–Fock orbitals with its threshold moved to DFT's ionisation energy, or on G₀W₀'s levels from ωB97X-D3(BJ). Both have core potentials beyond Ne. On 1 measured peak cross section of a transition metal's compound, BEB on Hartree–Fock's levels is off by 0.30 Å² (2.0%), but that is too few to judge."], "members": [{"member": "Ru(EtCp)Et", "note": "Ru(EtCp)Et has 1 further Ru–C contact at a bonding distance (2.30 Å) and 1 further Ru–H contact at a bonding distance (1.82 Å).", "BEB on Hartree–Fock's levels": 27.9, "BEB on G₀W₀'s levels": 33.0}, {"member": "Ru(EtCp)Et(CO)", "note": "Ru(EtCp)Et(CO) has 1 further Ru–C contact at a bonding distance (2.25 Å) and 1 further Ru–H contact at a bonding distance (1.74 Å).", "BEB on Hartree–Fock's levels": 29.6, "BEB on G₀W₀'s levels": 34.4}, {"member": "Ru(EtCp)Et(CO)2", "BEB on Hartree–Fock's levels": 30.7, "BEB on G₀W₀'s levels": 36.3}], "agreement": {"BEB on G₀W₀'s levels against BEB on Hartree–Fock's levels": {"on_each_member's_sign": {"agree": 3, "disagree": 0}, "on_each_pair's_order": {"agree": 3, "disagree": 0}, "mean_difference": 5.17, "mean_absolute_difference_as_percent_of_the_mean_size": 17.6, "mean_absolute_difference_in_changes_between_members_as_percent_of_their_mean_size": 28.6}}}, {"quantity": "the mean static electronic polarisability, in Å³", "methods_and_checks": ["ωB97M-V without its VV10 term, in PySCF, with all electrons in x2c-TZVPPall and diffuse functions. The polarisability is the electronic part alone, from the dipole in small static fields. The check that follows covers only the members that are marked as within it. On 16 measured polarisabilities (of hydrides, halides, three metallocenes and OsO4), ωB97M-V is off by a mean of 0.31 Å³ (3.6%), which passes the limit of 6% that was set beforehand, as do its trends."], "members": [{"member": "Ru(EtCp)Et", "note": "Ru(EtCp)Et has 1 further Ru–C contact at a bonding distance (2.30 Å) and 1 further Ru–H contact at a bonding distance (1.82 Å).", "ωB97M-V": 20.1}, {"member": "Ru(EtCp)Et(CO)", "note": "Ru(EtCp)Et(CO) has 1 further Ru–C contact at a bonding distance (2.25 Å) and 1 further Ru–H contact at a bonding distance (1.74 Å).", "ωB97M-V": 22.1}, {"member": "Ru(EtCp)Et(CO)2", "ωB97M-V": 24.3}]}]}